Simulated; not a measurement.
{"formula": "Li4Al3Ge3O12Cl", "space_group": "P-43n", "property": "lattice thermal conductivity", "of": {"temperature_K": 300}, "method": {"name": "the phonons' Boltzmann equation with three-phonon, four-phonon and isotope scattering, and wave-like tunnelling between branches, on forces from r²SCAN", "program": "The DFT code, phono3py 4.13 and FourPhonon 1.3, with our own scripts for the force constants", "known_error": "In our test of r²SCAN near 300 K on 44 crystals that are bonded in three dimensions, it lay typically 13% above single crystals' measured values and 50% above polycrystals', and one in ten was off by a factor of 2."}, "notes": ["The crystal is taken as perfectly ordered, and any mixing of its elements on one kind of site, as in a solid solution, would usually lower the conductivity, and greatly if their masses differ widely.", "The conductivity is a mean over directions, for the perfect lattice as it is at 0 K, whether or not that survives to this temperature.", "The force constants were fitted to the forces in 32 randomly displaced supercells, with Born charges found by perturbation theory with r²SCAN.", "The strongest bonds set the cubic forces' share, which says little of a loosely held atom.", "The carriers' medians are weighted by the heat that each mode carries, and that of the free path needn't be the product of the other two. These medians follow whichever modes still carry the heat, so more scattering can raise them.", "Branches are counted from the lowest at each wavevector.", "The phonons' mesh has 125 wavevectors, and a listed mode's share of the heat is that of all its equivalent wavevectors together. The modes nearest Γ also stand for the longer waves that the mesh misses, so their shares, and those of the lowest frequencies, depend on the mesh.", "Tunnelling between branches is in the conductivity, and is left out of the shares of the heat and of the medians.", "Wavevectors q are in the reciprocal axes of the conventional cell.", "The remaining notes are on the crystal's structure and ground state.", "The gap in r²SCAN is typically 20 to 30% too narrow, by our tests."], "values": {"conductivity_W_per_m_K": 7.8, "isotopically_pure_conductivity_W_per_m_K": 7.9, "conductivity_in_100_nm_grains_W_per_m_K": 4.0, "frequency_below_which_heat_is_carried_in_100_nm_grains_cm-1": {"50%": 60, "90%": 146}, "percent_of_heat_by_the_lowest_three_branches_in_100_nm_grains": 69, "lattice_thermal_diffusivity_mm2_per_s": 3.7, "isochoric_heat_capacity_MJ_per_m3_K": 2.11, "heat_carriers": {"median_free_path_nm": 81, "median_speed_km_per_s": 3.0, "median_lifetime_ps": 26, "percent_of_heat_capacity_that_carries_half_the_heat": 0.73}, "frequency_below_which_heat_is_carried_cm-1": {"50%": 46, "90%": 92}, "percent_of_heat_by_frequency_cm-1": {"0 to 40": 34, "40 to 60": 28, "60 to 80": 23, "80 to 100": 8, "100 to 120": 1, "120 to 140": 2, "140 to 160": 1, "over 160": 4}, "percent_of_heat_by_branch": {"1": 33, "2": 35, "3": 14, "4": 5, "5": 2, "6": 3, "7 to 138": 8}, "modes_that_carry_the_most_heat": [{"branch": 1, "at": "q = (1/5, 0, 0)", "equivalent_wavevectors": 6, "frequency_cm-1": 28, "speed_km_per_s": 3.6, "lifetime_ps": 110, "percent_of_heat": 10.8}, {"branch": 2, "at": "q = (1/5, 0, 0)", "equivalent_wavevectors": 6, "frequency_cm-1": 28, "speed_km_per_s": 3.6, "lifetime_ps": 110, "percent_of_heat": 10.8}, {"branch": 2, "at": "q = (1/5, 1/5, 0)", "equivalent_wavevectors": 12, "frequency_cm-1": 40, "speed_km_per_s": 3.4, "lifetime_ps": 59, "percent_of_heat": 9.5}, {"branch": 1, "at": "q = (1/5, 1/5, 0)", "equivalent_wavevectors": 12, "frequency_cm-1": 28, "speed_km_per_s": 2.5, "lifetime_ps": 67, "percent_of_heat": 5.9}, {"branch": 1, "at": "q = (2/5, 1/5, 0)", "equivalent_wavevectors": 24, "frequency_cm-1": 50, "speed_km_per_s": 3.2, "lifetime_ps": 26, "percent_of_heat": 5.6}, {"branch": 2, "at": "q = (2/5, 1/5, 1/5)", "equivalent_wavevectors": 24, "frequency_cm-1": 60, "speed_km_per_s": 2.9, "lifetime_ps": 26, "percent_of_heat": 4.6}, {"branch": 2, "at": "q = (2/5, 1/5, 0)", "equivalent_wavevectors": 24, "frequency_cm-1": 60, "speed_km_per_s": 2.9, "lifetime_ps": 24, "percent_of_heat": 4.2}, {"branch": 3, "at": "q = (1/5, 1/5, 0)", "equivalent_wavevectors": 12, "frequency_cm-1": 63, "speed_km_per_s": 5.5, "lifetime_ps": 8.9, "percent_of_heat": 3.6}], "heat_capacity_weighted_anharmonic_linewidth_percent_of_frequency": 2.1, "cubic_forces_at_classical_thermal_displacements_percent_of_harmonic": 16, "four_phonon_percent_of_heat_carrying_phonons_scattering": 7, "tunnelling_percent_of_conductivity": 8}, "structure": {"cell": {"a": 8.591}, "sites": [["Li", "8e", 0.1717, 0.1717, 0.1717], ["Al", "6c", 0.25, 0.5, 0], ["Ge", "6d", 0.25, 0, 0.5], ["O", "24i", 0.1002, 0.3634, 0.6371], ["Cl", "2a", 0, 0, 0]], "relaxed_in": "r²SCAN", "starting_structure": "a calculated one from the Materials Project"}, "ground_state": {"method": "r²SCAN", "program": "dft", "energy_above_hull_meV_per_atom": 12, "magnetic_order": "none"}, "notes_on_the_results": {"notes": ["The conductivity would be 7% higher without four-phonon scattering, and unchanged in the relaxation-time approximation.", "Our own correction for the longest sound waves, which phono3py's mesh samples poorly, gives 18% of the conductivity.", "The grains' walls are taken to scatter every phonon. The conductivity in grains includes 0.57 W/(m K) of tunnelling, which was calculated again with the walls' scattering added to the modes' widths.", "Tunnelling isn't calculated again for the mean values without four-phonon scattering and with one isotope of each element, but is held at 0.59 W/(m K).", "By the fitted force constants, the lowest optical mode at Γ is 103 cm⁻¹, with 93% of its kinetic energy on Cl; and the lowest mode of the waves that double the cell, at M, is 60 cm⁻¹, with 46% of its kinetic energy on Ge, 35% on O and 16% on Al. A mode can be low because its atoms are heavy, so these shares needn't show which atom is held most loosely.", "A separate calculation of its harmonic spectrum, by frozen waves, found no imaginary mode at its own wavevectors."]}, "run_times": {"this_property": ["Drawing of randomly displaced supercells: 5 s on 4 vCPUs (AMD EPYC).", "r²SCAN single point, 36 runs: from 8 s (184 atoms, 1 k-point) to 46 s (230 atoms, 4 k-points) on 16 vCPUs (AMD EPYC), summing to 10 min.", "r²SCAN DFPT permittivity and Born charges with their ground state (46 atoms, 3×3×3 k-mesh, further k-points of its own for the field's response): 27 s on 16 vCPUs (AMD EPYC).", "phono3py and FourPhonon, phonon Boltzmann transport with three-phonon scattering and randomly sampled four-phonon processes, after a fit of force constants to given forces (46 atoms, 125 three-phonon q-points): 4.5 min on 16 vCPUs (AMD EPYC).", "Together these used 4.1 vCPU-hours."]}}